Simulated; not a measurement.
{"formula": "SrNi2Fe(PO4)3", "space_group": "Imma", "property": "effective masses", "method": {"name": "r²SCAN+U without spin–orbit coupling or phonons, as the bare bands' conductivity masses, averaged over each edge's carriers at 300 K", "program": "The DFT code and BoltzTraP2 26.3.1"}, "notes": ["A carrier's mass is the harmonic mean over directions.", "The distance to the next band is the least at one k-point, among the states within 0.1 eV of the edge.", "The moments are held in their order, which a real crystal may have lost at 300 K. Another order, even of nearly the same energy, can halve or double a heavy mass.", "Values are capped at 50 mₑ. A heavier mass is only rough, and the interpolation's noise can make it far too light.", "These masses can depend strongly on the U, and with the same U two codes differed by a quarter in one of our tests. Real carriers in such a crystal may hop as small polarons, which are left out.", "The remaining notes are on the crystal's structure and ground state.", "In our tests on oxides, the gap in r²SCAN with a U missed measured ones by 0.5 eV on average, and was about as often too wide as too narrow.", "r²SCAN+U can choose the wrong magnetic order, or give one to a crystal that really has none."], "caution": "Some of these results are doubtful; see the notes after them.", "structure": {"cell": {"a": 10.401, "b": 13.163, "c": 6.519}, "sites": [["Sr", "4e", 0, 0.25, 0.4086], ["Ni", "8g", 0.25, 0.6335, 0.25], ["Fe", "4a", 0, 0, 0], ["P", "4e", 0, 0.25, 0.9135], ["P", "8g", 0.25, 0.0714, 0.25], ["O", "8h", 0, 0.1558, 0.0505], ["O", "8i", 0.118, 0.25, 0.7682], ["O", "16j", 0.1383, 0.0066, 0.7935], ["O", "16j", 0.2112, 0.1356, 0.4339]], "relaxed_in": "r²SCAN+U (U = 2.4 eV on Ni and 2.5 eV on Fe)", "starting_structure": "a calculated one from the Materials Project"}, "values": {"electron_mass_mₑ": 46, "electron_masses_by_direction_mₑ": {"along a": 24, "along c": 42, "along b": "over 50"}, "electron_density_of_states_mass_mₑ": 20, "effective_density_of_conduction_states_at_300_K_per_cm3": 2.2e+21, "distance_to_the_next_conduction_band_of_its_spin_eV": 0.0, "hole_mass_mₑ": 6.9, "hole_masses_by_direction_mₑ": {"along a": 4.1, "along b": 8.7, "along c": 14}, "hole_density_of_states_mass_mₑ": 5.3, "effective_density_of_valence_states_at_300_K_per_cm3": 3.1e+20, "distance_to_the_next_valence_band_of_its_spin_eV": 0.0}, "ground_state": {"method": "r²SCAN+U", "program": "dft", "energy_above_hull_meV_per_atom": 0, "magnetic_order": "antiferromagnetic"}, "notes_on_the_results": {"notes": ["Electrons: 24.4 mₑ along a, 42.1 along c and over 2200 along b, with a harmonic mean of 46.0. Their density-of-states mass, with all bands and valleys, is 19.5 mₑ. At the edge's own wavevector, the next band of its spin lies 0.05 eV higher. Among the states within 0.1 eV of the edge, that vertical distance falls to zero.", "The magnetic cell is twice as large as the crystal's primitive cell. That folds the bands, so the next band can be the same one, brought from another wavevector."], "on_the_method": {"known_error": "We have no test on magnets or on bands as narrow as its electrons' and holes', whose masses depend strongly on the functional and the U, and whose real carriers often hop as small polarons."}}, "run_times": {"this_property": ["r²SCAN+U single point with band energies, 8 runs (76 atoms, 48 k-points, spin-polarised): from 86 s (bands at 1 k-point) to 6.3 min (bands at 160 k-points) on 16 vCPUs (AMD EPYC), summing to 33 min.", "BoltzTraP2, band interpolation and Boltzmann transport (76 atoms, 38 bands, 121 irreducible k-points): 5 s on 4 vCPUs (AMD EPYC).", "Together these used 8.8 vCPU-hours."]}}